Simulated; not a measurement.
{"formula": "Ca3Ga4Si2", "space_group": "C2/m", "property": "relaxed structure and formation energy", "method": {"name": "r²SCAN", "program": "dft", "known_error": "On alloys and other crystals with few anions or none in our tests, it missed measured formation enthalpies by 0.05 eV per atom and volumes by 1.5% on average. Its competing phases and elements may have used any of our builds. Put on one zero, their energies agreed within 0.13 meV per atom in nine of ten, but about one magnetic run in fifty ended in another state."}, "notes": ["A learned potential took the relaxation's first steps, and DFT finished it. No distortion of lower symmetry was looked for, except any that an order of spins or orbitals brings, so the crystal may be unstable against one.", "The hull is built from a list of measured and predicted phases of these elements, in the same method. Most of those were relaxed by a learned potential and then loosely by DFT, which in a few left the potential's cell as it was.", "The states at the Fermi level are averaged over about 0.1 eV.", "A label such as Ca1 counts that element's sites, in the structure's order.", "The formation energy is relative to fcc Ca, α-Ga and diamond Si."], "structure": {"cell": {"a": 11.235, "b": 4.14, "c": 8.939, "beta": 111.85}, "sites": [["Ca", "2a", 0, 0, 0], ["Ca", "4i", 0.3895, 0, 0.3119], ["Ga", "4i", 0.1305, 0, 0.4262], ["Ga", "4i", 0.2658, 0, 0.9407], ["Si", "4i", 0.3316, 0, 0.7085]], "relaxed_in": "r²SCAN", "before_relaxation": {"source": "a calculated one from the Alexandria database", "space_group": "C2/m", "cell": {"a": 11.097, "b": 4.248, "c": 8.934, "beta": 111.48}, "sites": [["Ca", "2a", 0, 0, 0], ["Ca", "4i", 0.3843, 0, 0.3108], ["Ga", "4i", 0.1254, 0, 0.4294], ["Ga", "4i", 0.2694, 0, 0.9414], ["Si", "4i", 0.3349, 0, 0.7036]]}}, "values": {"formation_energy_eV_per_atom": -0.46, "energy_above_hull_meV_per_atom": 108, "cohesive_energy_eV_per_atom": 3.45, "band_gap_eV": 0.0, "states_at_fermi_level_per_eV_per_atom": 0.34, "unenhanced_sommerfeld_coefficient_mJ_per_K2_per_mol_of_atoms": 0.8, "density_g_per_cm3": 3.92, "volume_Å3_per_atom": 21.44, "magnetic_order": "none", "dimensions_of_bonding": 3, "is_polar": false, "nearest_neighbours_Å": {"Ga–Ga": 2.41, "Ga–Si": 2.45, "Ca–Ga": 3.08}, "neighbours": {"Ca1": "8 Ga (2 at 3.22, 4 at 3.23 and 2 at 3.54 Å) and 4 Si at 3.31 Å", "Ca2": "8 Ga at 3.08 to 3.42 Å, 3 Si (2 at 3.19 and 1 at 3.21 Å) and 1 Ca at 3.35 Å [1 more Si at 3.84 Å]", "Ga1": "3 Si (2 at 2.51 and 1 at 2.69 Å), 6 Ca at 3.19 to 3.54 Å and 2 Ga at 3.26 Å", "Ga2": "2 Ga at 2.41 Å, 1 Si at 2.45 Å and 6 Ca (3 at 3.08, 1 at 3.22 and 2 at 3.23 Å)", "Si": "4 Ga (1 at 2.45, 2 at 2.51 and 1 at 2.69 Å) and 5 Ca (2 at 3.19, 1 at 3.21 and 2 at 3.31 Å) [1 more Ca at 3.84 Å]"}, "lowest_mixture_of_other_formulas": [{"formula": "Ca2Ga3Si", "space_group": "Pmm2", "share_of_atoms": 0.667, "formation_energy_eV_per_atom": -0.576, "structure_is_from": "Alexandria"}, {"formula": "CaGaSi", "space_group": "P6_3/mmc", "share_of_atoms": 0.333, "formation_energy_eV_per_atom": -0.535, "structure_is_by_analogy": true}], "energy_above_that_mixture_meV_per_atom": 102}, "notes_on_the_results": {"notes": ["The crystal lies 108 meV per atom above another structure of this formula, one from Alexandria in space group C2/m too but with its atoms arranged differently. That structure has a formation energy of −0.568 eV per atom and 21.9 Å³ per atom, and is listed with 9 atoms in its primitive cell. On its own mesh of k-points, that structure's gap is zero in r²SCAN.", "No moments survive from a start with parallel spins."]}, "run_times": {"relaxation_and_ground_state": ["The learned potential PET-MAD, first guess at the structure, which DFT may not use (9 atoms): 12 s on 4 vCPUs (AMD EPYC).", "r²SCAN single point, 2 runs (9 atoms): 9 s (189 k-points, light settings) and 13 s (60 k-points, spin-polarised) on 4 vCPUs (Intel Xeon).", "r²SCAN single point, 2 runs (9 atoms): 5 s (189 k-points, spin-polarised, light settings) and 7 s (480 k-points) on 16 vCPUs.", "r²SCAN relaxation (9 atoms, 240 k-points, 7 steps): 13 s on 16 vCPUs (Intel Xeon).", "r²SCAN single point with band energies (9 atoms, 240 k-points, bands at 314 k-points): 10 s on 16 vCPUs (Intel Xeon).", "Together these used 12 vCPU-minutes."]}}